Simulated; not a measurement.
{"formula": "V2MoSi6", "space_group": "C222", "property": "magnetic moments under pressure", "method": {"name": "r²SCAN, from cells of slightly less and more volume with the shape and atoms relaxed, at 0 K", "program": "dft", "known_error": "In our tests of r²SCAN on three strongly magnetic metals, the net moment's fall with pressure was within 12% of the measured one in two of them, but three times too small in YFe₂, and in 29 crystals whose d ln m/d ln V was 1 or more, another meta-GGA found no magnetic order in half, and typically differed by a factor of two in the rest."}, "caution": "The crystal's structure or ground state is in some doubt; see the notes after the results.", "structure": {"cell": {"a": 4.573, "b": 7.904, "c": 6.371}, "sites": [["V", "4k", 0.25, 0.25, 0.6668], ["Mo", "2a", 0, 0, 0], ["Si", "4g", 0, 0.336, 0], ["Si", "8l", 0.24, 0.4176, 0.3375]], "relaxed_in": "r²SCAN", "starting_structure": "a calculated one, made by putting other elements into a structure from the Materials Project or the Crystallography Open Database and relaxing it with the learned potential PET-OMat"}, "values": {"log_moment_slope_with_log_volume": 15.6, "hydrostatic_bulk_modulus_GPa": 194}, "ground_state": {"method": "r²SCAN", "program": "dft", "energy_above_hull_meV_per_atom": 12, "magnetic_order": "antiferromagnetic", "kind_of_order_is_decided_in_this_method": false}, "notes_on_the_results": {"notes": ["With 2% less and more volume (steps of 0.02 in ln V), and the shape and atoms relaxed, in the same magnetic order, the pressure changes by +4.06 and −3.71 GPa, which is a bulk modulus of 194 GPa. Each 1% of volume changes a by 0.36%, b by 0.36% and c by 0.28%.", "The integral of the spin density's size, which is 0.07 μB per atom, changes by −35.11% when squeezed and by +27.35% when stretched, so d ln m/d ln V is 15.62.", "The remaining notes are on the crystal's structure and ground state.", "The magnetic order is undecided, since the lowest states are too close to rank with confidence. Only some starts reach its moments, and DFT often gives such a metal moments that the real one lacks, so this one's may not be real."]}, "run_times": {"this_property": ["r²SCAN relaxation in a fixed cell, 6 runs (18 atoms, 400 k-points, spin-polarised): from 57 s (1 step) to 80 s (3 steps) on 16 vCPUs, summing to 7.0 min."]}}